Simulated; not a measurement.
{"subject": "A step of wet etching: the In–P bond of In(OH)₂(H₂O)–PH₂, attacked in water by Cl₂, as an oxidant, with 3 further water molecules", "context": "The cluster is a free molecule that stands for one site of InP, with no lattice to hold it. A metal starts with at most four neighbours here, fewer than it has in many solids, and so may react far more easily than its film. Its levels include its uptake of water, which is taken to be fast, so they aren't like for like with a nonmetal's. It can take up only the case's own few waters, which it shares with any second metal, so it may still have too few. The etchant is met in HCl with an oxidant. Clusters and etchants are crossed systematically, so this needn't be a workable etch, and one step's rate isn't a film's etch rate.", "cluster_smiles": "[OH][In:1]([OH])(<-[OH2])[PH2:2]", "etchant_smiles": "[Cl:3][Cl:4]", "numbered_atoms": "1 is the centre, 2 leaves it, and 3 or an atom like it attacks, and parts from 4. Protons on N, O, S and halogens are free to move, so the names are of the starting forms.", "total_charge": 0, "method": {"search": "A learned potential (OrbMol-v2), with a correction for the solvent that we fitted to DFT, searched at random for the complexes, intermediates and saddles, with protons passing directly or by way of the other molecules. It kept only paths on which the named etchant breaks the named bond, though a water may bind the centre too, and which leave the cluster's other bonds whole. So an attack by another of the molecules, on another bond or on a capping group may be faster. Most of that search ran on a quicker network that we taught to copy the potential, which then refined the lowest. A second search tried more of the waters on each metal, and other ways of sharing them and their protons, at the minima and saddles of the likelier paths, and a third did so again at those that then seemed to decide the barrier. DFT converged those that seemed clearly lower, and ωB97M-V chose among them. B3LYP-D4 binds each of a metal's ligands about 10 kJ/mol more weakly than ωB97M-V. That, and its liking for H₃O⁺, were then allowed for in choosing those forms, the paths and the side wells. All structures are closed shells, so no path by way of radicals, or of the solid's own electrons and holes, was searched.", "structures_and_vibrations": "B3LYP-D4 in PySCF, in a C-PCM continuum of water with SMD's radii (but at least 2 Å for metals), then converged the lowest candidates, followed each saddle downhill to both its ends by relaxations in short steps, and gave the vibrations, by differences of its forces. Its basis is def2-SVP on H to F, and def2-TZVP on heavier atoms without the main groups' f functions, with diffuse functions on N, chalcogens and halogens. Every structure, vibration and energy here is from DFT or beyond. ", "energies": "Final energies are single points by PySCF, in the def2-TZVPD basis with density fitting, in SMD's continuum of water at 25 °C, with SMD18's radii for Br and I and at least 2 Å for each metal. Elements past Kr have def2's scalar-relativistic core potentials, and there is no other relativity, no spin–orbit coupling and no counterpoise correction. The second continuum is C-PCM, with 1.2 times the van der Waals radii (1.32 Å for H, and at least 2.4 Å for metals) and no surface tensions. The values in a vacuum are on the same structures. There most ions with two or more negative charges don't bind their last electrons, which only the basis holds in. CCSD(T) is a composite estimate of its basis limit in a vacuum, with ωB97M-V's solvation energy added: Hartree–Fock in quadruple zeta, MP2's correlation extrapolated from triple and quadruple zeta (both by PySCF), and Psi4's DLPNO-CCSD(T) less its local MP2 in triple zeta, with its normal cut-offs, but for a tight one on pairs and looser ones on triples. The bases are jun-cc-pV(n+d)Z for H, B to F and Al to Cl, cc-pwCVnZ for the d block, and aug-cc-pwCVnZ less its highest diffuse shell for the heavier p block, with core potentials from Cu on. The d block's outer cores and the heavier p block's d shells are correlated, and other cores are frozen. On 14 small reactions of ours, the local approximation was 0.014 eV (0.6% of their mean size) from canonical CCSD(T) on average, and at most 0.04 eV (3%), and bound every complex a little too weakly.", "charges_and_bond_orders": "Charges, Wiberg's bond orders (both in intrinsic atomic orbitals) and frontier levels are ωB97M-V's in SMD. Atoms are numbered by their lines in that point's own structure, and angles are in degrees.", "free_energies": "A free energy adds to each method's energy the zero-point and thermal terms of a rigid rotor and harmonic oscillator, with Grimme's free-rotor entropy for soft modes, at 1 mol/L. Each state is the lowest arrangement that was found for it, with no symmetry number or entropy of conformers, so values are for one bond. Changes of conformer and of hydrogen bonds, the moves of protons away from an intermediate's centre or within the reactants' and products' complexes, and a metal's uptake of water are all taken to be fast.", "barriers_and_rates": "The barrier is the largest rise in free energy along the path, from the separate reactants, their complex, or any intermediate that is reached before that rise's top. B3LYP-D4, with estimated thermal terms, judges which minima off the path are so reached. But where such a minimum seemed deep enough to raise the barrier, and its way in lay within about 30 kJ/mol of that top, ωB97M-V at 25 °C settles it for all methods. Every method's barrier is along the path that is lowest by ωB97M-V, which needn't be its own lowest. Rates are Eyring's, with no tunnelling or recrossing. The continuum is that of pure water at 25 °C at every temperature, which is a rough stand-in for a hot or concentrated bath, and its own entropy is counted in the energy. Bringing molecules together costs a gas's entropy here, so a barrier from the separate reactants probably grows too fast with temperature, by roughly 15 kJ/mol in 100 K, and these rates give no reliable activation energy."}, "known_errors": "These calculations missed their check against measurements, in every method. On 31 measured rates of molecules in water, ωB97M-V's barriers are 13 kJ/mol (17%) off on average, which is over a hundredfold in rate. It orders 49 of 53 clearly different pairs of molecules' rates rightly, but its differences are about as far off as the measured ones are large. Against 19 etch rates of Si, Ge and their compounds, each taken as one site's barrier, it's 27 kJ/mol (30%) off, and orders only 16 of 21 clear pairs rightly, so it doesn't predict selectivities. Its 22 activation energies are 30 kJ/mol (51%) too low on average. No molecule tested an oxidation, fluoride's attack on Si, or any bond of Si or Ge but Si–O, and nothing tested HfO₂, ZrO₂, a low-k film or any III–V compound but AlN. For metals, ωB97M-V's barriers are 15 kJ/mol (29%) too low on average for eight exchanges on dissolved Al and Ga. Against nine etch rates of metals' oxides they are 44 (54%) too low, and order only 8 of 14 clear pairs rightly. The products' complex is the lowest oxidised form that was found, which may lie further steps beyond the last saddle. In our own tests, three new searches in place of the one, with an earlier and less thorough way of following them up, moved 102 barriers by 4 kJ/mol (6%) on average, 13 of them by over 10, and by at most 26. Converging and vibrating the structures again in a triple-zeta basis on every atom moved 21 smaller cases' barriers by 1.2 kJ/mol (1.4%) on average, and by at most 4. The forces leave out the grid's response. Adding it, on a finer grid, moved 34 structures' free energies by 0.3 kJ/mol on average (0.4% of a typical barrier), and by at most 3.", "separate_reactants": {"about": "The zero of every level is the cluster alone at 1 mol/L, and the etchant together with its waters at 1 mol/L, each in the continuum. Its metal has taken up no more water there, so the other levels include any that it then binds.", "cluster": {"centre": "In2", "centre's_charge": 1.38, "centre's_neighbours": [{"atoms": "In2–P5", "group": "PH₂, which leaves", "length_ang": 2.504, "bond_order": 0.9, "charge": -0.27}, {"atoms": "In2–O1", "group": "OH", "length_ang": 2.073, "bond_order": 0.56, "charge": -1.01, "hydrogen_bonds_accepted": 0, "angle_from_the_leaving_atom": 126}, {"atoms": "In2–O3", "group": "OH", "length_ang": 2.071, "bond_order": 0.56, "charge": -1.01, "hydrogen_bonds_accepted": 0, "angle_from_the_leaving_atom": 129}, {"atoms": "In2–O4", "group": "OH₂", "length_ang": 2.327, "bond_order": 0.24, "charge": -0.73, "hydrogen_bonds_accepted": 0, "angle_from_the_leaving_atom": 102}], "highest_filled_eV": -9.118, "lowest_empty_eV": 0.24}, "etchant_with_its_waters": {"molecules": "Cl₂ + 3 H₂O", "highest_filled_eV": -10.722, "imaginary_modes_counted_as_real_per_cm": ["30i"]}}, "mechanism": "oxidation in several steps", "lowest_path_found": [{"point": "held point 1", "what": "No lower saddle was found for this part, in which P5–Cl7 forms and Cl6–Cl7 breaks. In its place this is the structure relaxed with P5–Cl7 held apart, from which DFT falls to the bonded side when it's let go.", "force_left_on_that_bond_eV_per_ang": 0.15, "free_energy_at_25_C_kJ_per_mol": {"ωB97M-V": -3.3, "PBE0-D3(BJ)": -0.2, "r²SCAN-D4": 1.6, "LC-ωPBE-D3(BJ)": -8.0, "ωB97M-V in C-PCM": -16.5}, "energy_without_thermal_terms_by_ωB97M-V_kJ_per_mol": -68.5, "centre": "In2", "centre's_charge": 1.34, "centre's_neighbours": [{"atoms": "In2–P5", "group": "PH₂, which leaves", "length_ang": 2.51, "bond_order": 0.88, "charge": -0.29}, {"atoms": "In2–O1", "group": "OH₂", "length_ang": 2.392, "bond_order": 0.23, "charge": -0.75, "hydrogen_bonds_accepted": 0, "angle_from_the_leaving_atom": 97}, {"atoms": "In2–O3", "group": "OH", "length_ang": 2.103, "bond_order": 0.49, "charge": -0.95, "hydrogen_bonds_accepted": 1, "angle_from_the_leaving_atom": 125}, {"atoms": "In2–O4", "group": "OH₂", "length_ang": 2.422, "bond_order": 0.22, "charge": -0.75, "hydrogen_bonds_accepted": 0, "angle_from_the_leaving_atom": 92}, {"atoms": "In2–O9", "group": "OH", "length_ang": 2.099, "bond_order": 0.5, "charge": -0.95, "hydrogen_bonds_accepted": 1, "angle_from_the_leaving_atom": 131}], "other_changing_bonds": [{"atoms": "P5–Cl7", "length_ang": 3.685, "bond_order": 0}], "other_imaginary_modes_counted_as_real_per_cm": ["9i"]}, {"point": "intermediate 1", "what": "an intermediate with the bond whole, and no new group other than water on the metal, after the oxidant has split", "molecules": "InH₁₀PO₅Cl⁺ + Cl⁻ + H₂O", "free_energy_at_25_C_kJ_per_mol": {"ωB97M-V": -235.5, "PBE0-D3(BJ)": -226.9, "r²SCAN-D4": -237.4, "LC-ωPBE-D3(BJ)": -246.7, "ωB97M-V in C-PCM": -243.7}, "energy_without_thermal_terms_by_ωB97M-V_kJ_per_mol": -318.9, "centre": "In2", "centre's_charge": 1.47, "centre's_neighbours": [{"atoms": "In2–P5", "group": "PH₂(Cl), which leaves", "length_ang": 2.805, "bond_order": 0.39, "charge": 0.42}, {"atoms": "In2–O1", "group": "OH₂", "length_ang": 2.295, "bond_order": 0.27, "charge": -0.72, "hydrogen_bonds_accepted": 0, "angle_from_the_leaving_atom": 87}, {"atoms": "In2–O3", "group": "OH", "length_ang": 2.099, "bond_order": 0.51, "charge": -0.95, "hydrogen_bonds_accepted": 1, "angle_from_the_leaving_atom": 94}, {"atoms": "In2–O4", "group": "OH₂", "length_ang": 2.302, "bond_order": 0.26, "charge": -0.72, "hydrogen_bonds_accepted": 0, "angle_from_the_leaving_atom": 86}, {"atoms": "In2–O9", "group": "OH", "length_ang": 2.077, "bond_order": 0.56, "charge": -1.0, "hydrogen_bonds_accepted": 0, "angle_from_the_leaving_atom": 93}, {"atoms": "In2–O10", "group": "OH₂", "length_ang": 2.265, "bond_order": 0.28, "charge": -0.74, "hydrogen_bonds_accepted": 0, "angle_from_the_leaving_atom": 167}]}, {"point": "saddle 1", "what": "Between the two ends of its descents, In2–P5 breaks.", "unstable_mode_per_cm": "36i", "that_mode_mostly_changes": ["In2–P5"], "free_energy_at_25_C_kJ_per_mol": {"ωB97M-V": -231.8, "PBE0-D3(BJ)": -219.3, "r²SCAN-D4": -226.8, "LC-ωPBE-D3(BJ)": -238.6, "ωB97M-V in C-PCM": -235.1}, "energy_without_thermal_terms_by_ωB97M-V_kJ_per_mol": -314.9, "centre": "In2", "centre's_charge": 1.57, "centre's_neighbours": [{"atoms": "In2–P5", "group": "PH₂(Cl), which leaves", "length_ang": 3.377, "bond_order": 0.17, "charge": 0.37}, {"atoms": "In2–O1", "group": "OH₂", "length_ang": 2.273, "bond_order": 0.28, "charge": -0.72, "hydrogen_bonds_accepted": 0, "angle_from_the_leaving_atom": 77}, {"atoms": "In2–O3", "group": "OH", "length_ang": 2.071, "bond_order": 0.55, "charge": -0.93, "hydrogen_bonds_accepted": 1, "angle_from_the_leaving_atom": 80}, {"atoms": "In2–O4", "group": "OH₂", "length_ang": 2.243, "bond_order": 0.3, "charge": -0.72, "hydrogen_bonds_accepted": 0, "angle_from_the_leaving_atom": 74}, {"atoms": "In2–O9", "group": "OH₂", "length_ang": 2.255, "bond_order": 0.29, "charge": -0.74, "hydrogen_bonds_accepted": 0, "angle_from_the_leaving_atom": 78}, {"atoms": "In2–O10", "group": "OH", "length_ang": 2.052, "bond_order": 0.6, "charge": -1.0, "hydrogen_bonds_accepted": 0, "angle_from_the_leaving_atom": 172}]}, {"point": "the products' complex", "molecules": "InH₅O₃Cl₂ + H₃PO + 2 H₂O", "free_energy_at_25_C_kJ_per_mol": {"ωB97M-V": -356.0, "PBE0-D3(BJ)": -349.7, "r²SCAN-D4": -358.2, "LC-ωPBE-D3(BJ)": -379.8, "ωB97M-V in C-PCM": -375.8}, "energy_without_thermal_terms_by_ωB97M-V_kJ_per_mol": -437.2, "centre": "In2", "centre's_charge": 1.34, "centre's_neighbours": [{"atoms": "In2–P5", "group": "PH₃(O), which leaves", "length_ang": 4.222, "bond_order": 0, "charge": 1.27}, {"atoms": "In2–O3", "group": "OH", "length_ang": 2.063, "bond_order": 0.54, "charge": -0.93, "hydrogen_bonds_accepted": 1}, {"atoms": "In2–O4", "group": "OH₂", "length_ang": 2.296, "bond_order": 0.27, "charge": -0.75, "hydrogen_bonds_accepted": 0}, {"atoms": "In2–Cl6", "group": "Cl", "length_ang": 2.418, "bond_order": 0.71, "charge": -0.52, "hydrogen_bonds_accepted": 0}, {"atoms": "In2–Cl7", "group": "Cl", "length_ang": 2.427, "bond_order": 0.68, "charge": -0.54, "hydrogen_bonds_accepted": 0}, {"atoms": "In2–O10", "group": "OH₂", "length_ang": 2.274, "bond_order": 0.28, "charge": -0.74, "hydrogen_bonds_accepted": 0}]}], "barrier": {"at_25_C_kJ_per_mol": {"ωB97M-V": 3.7, "PBE0-D3(BJ)": 7.7, "r²SCAN-D4": 10.6, "LC-ωPBE-D3(BJ)": 8.1, "ωB97M-V in C-PCM": 8.6}, "range_over_the_methods_kJ_per_mol": 6.9, "by_ωB97M-V_it_runs": "from intermediate 1 to saddle 1", "its_parts_by_ωB97M-V_kJ_per_mol": {"energy_in_a_vacuum": 28.4, "the_continuum": -24.5, "zero_point_energy": -1.7, "thermal_enthalpy": -1.9, "minus_T_times_entropy": 3.3}, "the_same_rise_by_the_structures'_B3LYP-D4_kJ_per_mol": 6.4}, "rates": [{"celsius": 25, "barrier_by_ωB97M-V_kJ_per_mol": 3.7, "log10_of_the_rate_per_second_with_1_mol_per_L_of_etchant": {"ωB97M-V": 12.1, "PBE0-D3(BJ)": 11.5, "r²SCAN-D4": 10.9, "LC-ωPBE-D3(BJ)": 11.4, "ωB97M-V in C-PCM": 11.3}}, {"celsius": 80, "barrier_by_ωB97M-V_kJ_per_mol": 8.1, "log10_of_the_rate_per_second_with_1_mol_per_L_of_etchant": {"ωB97M-V": 11.7, "PBE0-D3(BJ)": 11.2, "r²SCAN-D4": 10.9, "LC-ωPBE-D3(BJ)": 11.6, "ωB97M-V in C-PCM": 11.5}}], "no_reactants'_complex": "By ωB97M-V at 25 °C, the lowest that was found lies above both the separate reactants and a saddle or held point that leads on from it, so it's left out, and the path starts from the separate reactants.", "net_reaction": {"about": "That bond's reaction with the neutral reagent, between separate molecules in the continuum with no explicit water, each at 1 mol/L but for water, which is pure. The path's own products may differ from these, as by taking up water. Against eight measured equilibria, ωB97M-V's net reactions are 28 kJ/mol (109%) too favourable for the four in which HF replaces a borate's OH, and 6 (47%) off on average for the rest.", "smiles": "ClCl + [OH][In]([OH])(<-[OH2])[PH2] >> PCl + [OH][In]([OH])(<-[OH2])[Cl]", "free_energy_at_25_C_kJ_per_mol": {"ωB97M-V": -253.8, "PBE0-D3(BJ)": -245.5, "r²SCAN-D4": -250.7, "LC-ωPBE-D3(BJ)": -257.5, "CCSD(T)": -252.8, "ωB97M-V in C-PCM": -250.0}, "energy_without_thermal_terms_by_ωB97M-V_kJ_per_mol": -252.9}, "other_saddles_or_held_points": {"about": "These are the structures' own B3LYP-D4 energies, with no thermal terms, above the separate reactants. None is on the paths above.", "list": [{"between": ["an intermediate with the bond whole, and no new group other than water on the metal, after the oxidant has split", "an intermediate with the bond whole, and a new group other than water on the metal, after the oxidant has split"], "is_a_saddle": true, "energy_kJ_per_mol": -293.1, "changing_bonds_ang": ["In–Cl 3.16", "P–Cl 2.73"]}, {"between": ["the products' complex", "an intermediate with the bond whole, and no new group other than water on the metal, after the oxidant has split"], "is_a_saddle": true, "energy_kJ_per_mol": -285.1, "changing_bonds_ang": ["In–P 2.87", "In–Cl 3.09", "P–Cl 2.79"]}]}, "starts_in_the_search": 6952, "series": ["In(OH)₂(H₂O) bound to an element of group V, in which what changes is the group that leaves", "M(OH)₂(H₂O)–PH₂, in which what changes is the element M", "In(OH)₂(H₂O)–PH₂ with each etchant"], "structures_ang": {"the separate cluster": ["O -0.096 2.036 -0.997", "In -0.152 0.070 -0.342", "O -2.199 -0.235 -0.430", "O -0.206 0.541 1.936", "P 1.709 -1.598 -0.503", "H 0.818 2.290 -1.194", "H -2.398 -1.174 -0.298", "H -0.864 1.218 2.169", "H 0.638 0.872 2.288", "H 0.824 -2.685 -0.745", "H 1.926 -1.335 -1.884"], "held point 1": ["O -2.128 -1.353 -0.864", "In -0.261 0.110 -0.554", "O 0.284 -1.045 1.116", "O 1.478 1.669 0.088", "P 0.707 -0.159 -2.854", "Cl 5.055 -2.091 0.294", "Cl 3.617 -1.475 -1.014", "O 2.137 0.351 2.343", "O -1.641 1.497 0.206", "O -3.824 0.106 0.651", "H -2.876 -0.961 -0.337", "H 0.521 -1.943 0.842", "H -3.032 0.724 0.613", "H 1.837 1.331 0.952", "H -0.491 -0.613 -3.467", "H 0.530 1.203 -3.215", "H 1.480 -0.299 1.941", "H 2.998 -0.092 2.316", "H 1.120 2.551 0.278", "H -1.218 2.043 0.886", "H -2.425 -1.348 -1.788", "H -3.868 -0.206 1.567"], "intermediate 1": ["O -0.578 -2.246 0.576", "In -0.294 -0.150 -0.314", "O 0.499 1.713 -0.867", "O 1.545 -0.338 1.058", "P -1.617 0.847 1.950", "Cl -0.286 -1.103 3.420", "Cl -2.783 2.448 1.103", "O 2.439 0.890 -2.482", "O -2.071 -0.471 -1.340", "O 1.007 -1.248 -1.808", "H -0.578 -2.171 1.562", "H -0.193 2.251 -1.281", "H 1.238 -0.551 1.973", "H 2.008 0.515 1.125", "H -2.685 0.220 2.608", "H -1.045 1.611 2.979", "H -1.451 -2.606 0.340", "H 1.733 1.356 -1.943", "H 2.323 1.199 -3.393", "H -2.404 0.375 -1.676", "H 1.535 -1.961 -1.413", "H 1.657 -0.580 -2.174"], "saddle 1": ["O 2.149 -0.305 1.359", "In 0.973 -0.406 -0.583", "O 1.033 1.647 -0.850", "O 0.212 -2.283 0.381", "P -1.364 0.572 1.649", "Cl 0.026 -1.393 3.298", "Cl -2.638 2.082 0.748", "O -1.101 2.008 -2.393", "O -0.920 -0.569 -1.798", "O 2.323 -1.276 -1.860", "H 2.437 0.604 1.554", "H 1.025 2.097 0.009", "H -0.643 -2.563 0.009", "H 0.065 -2.177 1.360", "H -2.439 -0.181 2.170", "H -1.115 1.321 2.820", "H 1.600 -0.588 2.137", "H -1.814 2.379 -1.849", "H -0.818 -1.147 -2.572", "H -1.129 0.349 -2.148", "H -0.291 2.044 -1.805", "H 2.428 -2.213 -1.636"], "the products' complex": ["O 2.528 0.381 0.248", "In -1.123 -0.903 -0.993", "O 0.665 -1.463 -0.131", "O -2.181 -1.795 0.840", "P -0.602 0.891 2.793", "Cl -2.418 -2.324 -2.461", "Cl -2.105 1.278 -0.583", "O -1.349 -0.416 2.911", "O 1.751 1.754 -1.940", "O 0.127 -0.158 -2.740", "H 0.265 0.968 1.692", "H 1.845 -0.345 0.136", "H -1.905 -1.281 1.658", "H -3.150 -1.742 0.801", "H -1.428 2.022 2.677", "H 0.213 1.163 3.907", "H 0.750 0.593 -2.485", "H 2.134 1.312 -1.134", "H 2.500 1.892 -2.540", "H 3.386 -0.055 0.136", "H 0.492 -1.938 0.696", "H -0.396 0.169 -3.489"]}, "run_times": ["search by a learned potential (OrbMol-v2) plus a model of solvation, 6 runs (11 to 22 atoms): 74 to 1,419 s each on 16 vCPUs (AMD EPYC, Intel Xeon).", "convergence of saddles, with the descents to their ends, by B3LYP-D4 in C-PCM water, in PySCF, 6 runs (22 atoms): 276 to 1,525 s each on 8 vCPUs (AMD EPYC, Intel Xeon).", "relaxation of the lowest candidates by B3LYP-D4 in C-PCM water, in PySCF, 5 runs (22 atoms): 133 to 557 s each on 8 vCPUs (AMD EPYC, Intel Xeon).", "vibrations by B3LYP-D4 in C-PCM water, in PySCF, 6 runs (22 atoms): 676 to 967 s each on 16 vCPUs (AMD EPYC, Intel Xeon).", "def2-TZVPD single points in PySCF, in four functionals in SMD water, and in ωB97M-V also in C-PCM and a vacuum, 12 runs (2 to 22 atoms): 28 to 1,026 s each on 4 vCPUs (AMD EPYC, Intel Xeon).", "relaxation of the lowest candidates by B3LYP-D4 in C-PCM water, in PySCF, 5 runs (2 to 11 atoms): 12 to 141 s each on 4 vCPUs (AMD EPYC).", "vibrations by B3LYP-D4 in C-PCM water, in PySCF, 5 runs (2 to 11 atoms): 7 to 165 s each on 4 vCPUs (AMD EPYC).", "search by a learned potential (OrbMol-v2) plus a model of solvation, 3 runs (2 to 9 atoms): 12 to 236 s each on 4 vCPUs (AMD EPYC)."]}